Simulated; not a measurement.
{"material": "AlN with Mg on 8.33% of the cation sites and Hf on 8.33% of the cation sites, as a (0001) film at -3% biaxial strain", "wanted": "its permittivity, stiffness and piezoelectric constants", "series": ["AlN with 4 Mg on cation sites and 4 X on cation sites, in a cell of 48 formula units, as a film at -3% strain: the element X changes", "AlN with 4 Mg on cation sites and 4 Hf on cation sites, in a cell of 48 formula units, as a film: the strain changes", "AlN with 4 X on cation sites and 4 Hf on cation sites, in a cell of 48 formula units, as a film at -3% strain: the element X changes", "AlN with n Mg on cation sites and n Hf on cation sites, in a cell of 48 formula units, as a film at -3% strain: the number n changes"], "method": "Plane-wave PAW DFT in our DFT code, at 0 K, in a neutral periodic cell of 48 formula units, Al40Mg4Hf4N48, with a smooth cutoff centred at 570 eV (510 in HSE06). Structures were searched with the learned potential PET-MAD, and relaxed on the forces of r²SCAN+rVV10. The cations are in one fixed quasi-random arrangement. The film is a bulk cell with no surfaces, whose plane is held at this strain from the same composition's stress-free wurtzite phase (positive is tensile). Its height is free. Values in r²SCAN, PBEsol and LDA are each relaxed again in that functional, on its own lattice. Gaps are between the last filled and the first empty level on four k-points that include Γ, after a search for lower electronic states, and HSE06's are on the r²SCAN+rVV10 structures. Optical permittivities and Born charges are by perturbation theory, on k-points that our DFT code refines. The ions' harmonic response, the stiffness and the Berry phases are by finite differences on the k-point (¼, ¼, ¼).", "definitions": "Permittivities are relative and at fixed strain, stiffnesses are at fixed field, and piezoelectric constants are the proper ones. All are those of one domain, with no part from moving walls, hopping defects or a change of phase. Axis 3 is c, from a cation to the anion that it bonds along c, and the tensors are averaged about it. d33f = e33/C33 and e31f = e31 − e33·C13/C33 are a clamped film's, kt² = e33²/(e33² + ε₀·ε33·C33), and the sound speed is the longitudinal one at open circuit. Stiffnesses are the slopes of the stress in the strained state, and C13 is that of σ3. The effective polar frequency is that at which one vibration with all the Born charges' strength would give the ions' part of the permittivity. The shifts are means along axis 3, for a field or a strain along it, and linearity is tested only there. Coordinations are Hoppe's effective ones.", "known_errors": ["Mean errors of r²SCAN+rVV10 against measurements at room temperature, with marks that were set beforehand: undoped wurtzites' stiffness, 5% on 15 values (mark 10%); undoped wurtzites' piezoelectric constants, 17% on 6 values (mark 20%); undoped wurtzites' static permittivity, 8% on 5 values (mark 15%); AlScN's stiffness, 5% on 14 values (mark 10%) and 8% on 6 changes with doping (mark 50%); AlScN's piezoelectric constants e, 10% on 11 values (mark 20%) and 22% on 2 changes with doping (mark 50%); AlScN's piezoelectric constants d, 13% on 7 values (mark 30%); d33 in wurtzite alloys other than AlScN, 57% on 4 values (mark 30%), which misses; their gain in d33, 37% on 6 changes with doping (mark 50%); AlN alloys' coupling, 36% on 7 values (mark 30%) and 65% on 2 changes with doping (mark 50%), which misses; AlN alloys' sound speed, 6% on 5 values (mark 7%) and 20% on 3 changes with doping (mark 50%); AlN alloys' static permittivity, 19% on 8 values (mark 20%); wurtzites' optical permittivity, 12% on 11 values (mark 10%) and 37% on 5 changes with doping (mark 50%), which misses.", "For AlN and its alloys alone, the sizes were off by these amounts: static permittivity −35 to +15% (9 values); constants e −13 to +24% (14 values); constants d −22 to +28% (9 values); coupling −4 to +94% (7 values); stiffness −16 to +14% (19 values); optical permittivity −6 to −3% (3 values).", "Most alloys' measured values are films' or resonators', and laboratories differ by up to about half, so that error may not all be the method's. Strained films, GaN's piezoelectric constants and hosts other than AlN, GaN and ZnO weren't checked against measurements.", "Against denser k-meshes, in three alloys, the semilocal permittivities, stiffnesses and e33 moved by 0.2% at most, and the shears' e by under 2%.", "In 8 polar cells VASP, along our DFT code's patterns of shifts, differed on average by 12.6% in the ions' part of ε33, 1.2% in e33 and 0.3% in C33.", "In 12 nitride alloys, the standard deviation between two or three quasi-random arrangements was 0 to 8% in e33, 1 to 12% in d33f and 0 to 5% in ε33."], "phases": {"wurtzite": {"static_permittivity_33": {"r²SCAN+rVV10": 9.95, "r²SCAN": 9.99, "PBEsol": 10.65, "LDA": 10.4}, "static_permittivity_11": {"r²SCAN+rVV10": 8.01, "r²SCAN": 8.01, "PBEsol": 8.56, "LDA": 8.38}, "optical_permittivity_33": {"r²SCAN+rVV10": 4.74, "r²SCAN": 4.72, "PBEsol": 5.19, "LDA": 5.1}, "optical_permittivity_11": {"r²SCAN+rVV10": 4.46, "r²SCAN": 4.44, "PBEsol": 4.86, "LDA": 4.79}, "e33_C_per_m2": {"r²SCAN+rVV10": 1.29, "r²SCAN": 1.24, "PBEsol": 1.35, "LDA": 1.42}, "e31_C_per_m2": {"r²SCAN+rVV10": -0.81, "r²SCAN": -0.79, "PBEsol": -0.83, "LDA": -0.85}, "e15_C_per_m2": {"r²SCAN+rVV10": -0.55, "r²SCAN": -0.53, "PBEsol": -0.57, "LDA": -0.59}, "d33f_pm_per_V": {"r²SCAN+rVV10": 3.34, "r²SCAN": 3.23, "PBEsol": 3.77, "LDA": 3.78}, "e31f_C_per_m2": {"r²SCAN+rVV10": -1.21, "r²SCAN": -1.18, "PBEsol": -1.28, "LDA": -1.34}, "thickness_coupling_kt2_percent": {"r²SCAN+rVV10": 4.7, "r²SCAN": 4.3, "PBEsol": 5.1, "LDA": 5.5}, "C33_GPa": {"r²SCAN+rVV10": 387, "r²SCAN": 385, "PBEsol": 359, "LDA": 376}, "C11_GPa": {"r²SCAN+rVV10": 404, "r²SCAN": 403, "PBEsol": 374, "LDA": 391}, "C12_GPa": {"r²SCAN+rVV10": 180, "r²SCAN": 177, "PBEsol": 173, "LDA": 182}, "C13_GPa": {"r²SCAN+rVV10": 122, "r²SCAN": 120, "PBEsol": 121, "LDA": 128}, "C44_GPa": {"r²SCAN+rVV10": 92, "r²SCAN": 93, "PBEsol": 83, "LDA": 86}, "sound_speed_along_c_km_per_s": {"r²SCAN+rVV10": 9.78, "r²SCAN": 9.77, "PBEsol": 9.48, "LDA": 9.61}, "gap_eV": {"r²SCAN+rVV10": 3.16, "r²SCAN": 3.19, "PBEsol": 2.71, "LDA": 2.7, "HSE06": 3.95}, "lattice_constants_A": {"r²SCAN+rVV10": [3.076, 5.105], "r²SCAN": [3.08, 5.112], "PBEsol": [3.084, 5.117], "LDA": [3.06, 5.076]}, "what_explains_them_in_r²SCAN+rVV10": {"c_over_a": 1.66, "mean_u": 0.3763, "least_and_most_buckling_of_a_column_A": [0.43, 0.7], "volume_per_cation_site_A3": 20.92, "density_g_per_cm3": 4.239, "by_element": {"Al": {"coordination": 4.0, "bond_A": 1.869, "bader_charge_e": 2.5, "born_charge_11_33_e": [2.55, 2.69], "shift_against_N_pm_per_MV_per_cm": 0.2, "shift_against_N_pm_per_percent_of_strain": 0.71}, "Mg": {"coordination": 4.0, "bond_A": 2.017, "bader_charge_e": 1.69, "born_charge_11_33_e": [1.83, 2.02], "shift_against_N_pm_per_MV_per_cm": 0.21, "shift_against_N_pm_per_percent_of_strain": 1.09}, "Hf": {"coordination": 4.0, "bond_A": 2.013, "bader_charge_e": 2.3, "born_charge_11_33_e": [3.58, 3.88], "shift_against_N_pm_per_MV_per_cm": 0.34, "shift_against_N_pm_per_percent_of_strain": 2.16}, "N": {"coordination": 3.9, "bond_A": 1.887, "bader_charge_e": -2.42, "born_charge_11_33_e": [-2.58, -2.73]}}, "mean_stress_in_the_plane_GPa": -13.8, "effective_polar_frequency_11_33_per_cm": [681, 596], "ions'_part_of_the_permittivity_33": {"linear": 5.21, "between fields of ±1 MV/cm": 5.2}, "with_the_ions_clamped": {"e33_C_per_m2": -0.6, "C33_GPa": 491}, "ions'_part_of_e33_C_per_m2": {"linear": 1.89, "between strains of ±0.5%": 1.89}}}}, "changes": {"from": "AlN with Mg on 8.33% of the cation sites and Hf on 8.33% of the cation sites, as a (0001) film at 0% biaxial strain", "the wurtzite phase's static permittivity along c": {"r²SCAN+rVV10": -0.81, "r²SCAN": -0.8, "PBEsol": -0.92, "LDA": -0.88, "methods_agree_on_the_sign": "yes"}, "the wurtzite phase's e33, in C/m²": {"r²SCAN+rVV10": -0.62, "r²SCAN": -0.61, "PBEsol": -0.65, "LDA": -0.66, "methods_agree_on_the_sign": "yes"}, "the wurtzite phase's d33 with its plane clamped, in pm/V": {"r²SCAN+rVV10": -2.92, "r²SCAN": -2.84, "PBEsol": -3.4, "LDA": -3.37, "methods_agree_on_the_sign": "yes"}, "the wurtzite phase's thickness coupling kt², in %": {"r²SCAN+rVV10": -6.4, "r²SCAN": -6.2, "PBEsol": -7.2, "LDA": -7.4, "methods_agree_on_the_sign": "yes"}, "the wurtzite phase's C33, in GPa": {"r²SCAN+rVV10": 82, "r²SCAN": 80, "PBEsol": 81, "LDA": 86, "methods_agree_on_the_sign": "yes"}}, "r²SCAN+rVV10_structure_of_the_wurtzite_phase": {"cell_A": [[9.228, 0.0, 0.0], [0.0, 10.655, 0.0], [0.0, 0.0, 10.211]], "fractional_positions": {"Al": "0.9990 0.9999 0.9968; 0.1659 0.2468 0.9974; 0.0018 0.1616 0.2498; 0.1647 0.4078 0.2488; 0.9993 0.9986 0.5003; 0.1638 0.2446 0.5009; 0.9998 0.1652 0.7492; 0.1646 0.4123 0.7524; 0.0043 0.5020 0.9940; 0.1601 0.7554 0.9955; 0.0012 0.6724 0.2538; 0.1631 0.9255 0.2505; 0.9971 0.5009 0.5095; 0.1610 0.7582 0.5040; 0.0007 0.6682 0.7492; 0.1650 0.9190 0.7494; 0.3330 0.0001 0.9952; 0.5016 0.2480 0.9986; 0.3320 0.1675 0.2483; 0.5012 0.4036 0.2475; 0.5028 0.2430 0.5003; 0.3343 0.1637 0.7490; 0.3321 0.4927 0.0008; 0.5003 0.7551 0.9899; 0.5006 0.9296 0.2534; 0.5024 0.7583 0.5105; 0.4988 0.9193 0.7498; 0.8321 0.2466 0.9917; 0.6666 0.1597 0.2520; 0.6688 0.9979 0.5004; 0.8335 0.2448 0.5066; 0.6649 0.1651 0.7482; 0.8343 0.4159 0.7534; 0.6640 0.4996 0.9907; 0.8374 0.7530 0.9916; 0.8369 0.9230 0.2520; 0.6715 0.4980 0.5141; 0.8369 0.7523 0.5086; 0.6686 0.6690 0.7498; 0.8350 0.9178 0.7498", "Mg": "0.3327 0.0027 0.5002; 0.5011 0.4101 0.7553; 0.3308 0.6698 0.7600; 0.6671 0.0005 0.9976", "Hf": "0.3279 0.6707 0.2314; 0.3334 0.4961 0.4985; 0.8376 0.4129 0.2496; 0.6683 0.6752 0.2535", "N": "0.9991 0.0023 0.1842; 0.1624 0.2472 0.1845; 0.9972 0.1652 0.4361; 0.1493 0.4112 0.4330; 0.9988 0.0023 0.6853; 0.1650 0.2481 0.6871; 0.0002 0.1663 0.9354; 0.1658 0.4136 0.9391; 0.0130 0.5084 0.1832; 0.1502 0.7626 0.1823; 0.9985 0.6637 0.4388; 0.1550 0.9146 0.4307; 0.0005 0.4993 0.6929; 0.1558 0.7564 0.6852; 0.0011 0.6654 0.9354; 0.1650 0.9186 0.9375; 0.3314 0.0021 0.1869; 0.5035 0.2423 0.1869; 0.3320 0.1821 0.4298; 0.5188 0.4113 0.4331; 0.3306 0.9991 0.6978; 0.4994 0.2373 0.6805; 0.3330 0.1682 0.9385; 0.4983 0.4158 0.9534; 0.3332 0.4834 0.1946; 0.5028 0.7682 0.1774; 0.3336 0.6790 0.4359; 0.5108 0.9127 0.4338; 0.3226 0.4951 0.6890; 0.5087 0.7542 0.6899; 0.3296 0.6638 0.9713; 0.4900 0.9139 0.9321; 0.6702 0.9985 0.1978; 0.8340 0.2385 0.1818; 0.6711 0.1652 0.4376; 0.8344 0.4146 0.4490; 0.6695 0.9992 0.6868; 0.8343 0.2505 0.6902; 0.6660 0.1773 0.9303; 0.8362 0.4178 0.9442; 0.6579 0.4985 0.1815; 0.8446 0.7566 0.1823; 0.6683 0.6645 0.4521; 0.8349 0.9136 0.4385; 0.6768 0.5041 0.6934; 0.8353 0.7507 0.6906; 0.6679 0.6677 0.9407; 0.8443 0.9127 0.9316"}}, "run_times": ["one phase's search with PET-MAD, and its r²SCAN+rVV10 relaxations in our DFT code, 2 runs (96 atoms): 154 to 206 s each on 8 vCPUs (AMD EPYC).", "one phase's r²SCAN+rVV10 relaxations in our DFT code as a clamped film, with starts and steps from PET-MAD (96 atoms): 203 s on 8 vCPUs (Intel Xeon).", "r²SCAN+rVV10 relaxations and responses to fields and strains, for 1 phase, in our DFT code (96 atoms): 2,229 s on 16 vCPUs (Intel Xeon).", "the phases relaxed again in r²SCAN, in our DFT code, with steps from PET-MAD (96 atoms): 53 s on 8 vCPUs (AMD EPYC).", "r²SCAN relaxations and responses to fields and strains, for 1 phase, in our DFT code (96 atoms): 946 s on 16 vCPUs (Intel Xeon).", "the phases relaxed again in PBEsol, in our DFT code, with steps from PET-MAD (96 atoms): 86 s on 8 vCPUs (Intel Xeon).", "PBEsol relaxations and responses to fields and strains, for 1 phase, in our DFT code (96 atoms): 1,298 s on 16 vCPUs (Intel Xeon).", "the phases relaxed again in LDA, in our DFT code, with steps from PET-MAD (96 atoms): 118 s on 8 vCPUs (Intel Xeon).", "LDA relaxations and responses to fields and strains, for 1 phase, in our DFT code (96 atoms): 904 s on 16 vCPUs (Intel Xeon).", "HSE06 single points in our DFT code, with a search for lower electronic states (96 atoms): 191 s on 16 vCPUs (AMD EPYC)."]}